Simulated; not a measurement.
{"film": "amorphous In–Ga–Zn oxide (In:Ga:Zn = 3:1:1)", "defect": "an oxygen vacancy", "method": "Plane-wave PAW DFT in VASP 6.6.1, with the potentials In_d, Ga_d_GW, Zn, O and H, at 450 eV, in a periodic amorphous cell of about 72 metal atoms, made self-consistent at the one k-point (¼, ¼, ¼). Each run begins with a rough one in PBEsol, which in a charged cell gives a BRMIX warning, as it starts from neutral atoms. Every run is a single point at a structure that r²SCAN relaxed in our DFT code, in a cell that a learned potential had quenched. A defect's structure is a minimum from a search about one site. It needn't be the lowest there, nor its charge the stable one. The cell has one defect for about 100 O, and a uniform background cancels any charge. Its O are matched to the perfect film's by the least movement, which also names any vacant site, and a distance from the defect is from the nearest of that site and its H. r²SCAN and LAK are meta-GGAs, and HSE06 is a screened hybrid. A hyperfine coupling, as ESR or ENDOR sees it, is between the cell's one unpaired electron and a nucleus, with the atoms at rest, scalar relativity and no spin–orbit coupling. It has an isotropic (Fermi contact) part and a dipolar one, and its principal values include both. The core's polarisation is included for O, and left out for the metals. The nuclear g-factors are 5.586 for ¹H, −0.758 for ¹⁷O, 1.231 for ¹¹⁵In, 1.344 for ⁶⁹Ga and 0.350 for ⁶⁷Zn, from PySCF's table. An atom's spin is that within its own sphere, so the atoms' spins add up to less than one, and H's small sphere holds only about 37% of a neutral H atom's. The spread is the share of the atoms over which the spin lies, by the participation ratio of their spins' sizes. The pattern's standard deviation is that in field of all the ESR lines together, resolved splittings included, from the couplings of all the cell's In, Ga and H, taken as those isotopes, over all directions, at a g of 2 and in a much greater field. It isn't one line's width, and where one nucleus gives most of it, ESR may see separate lines. In, Ga and Zn count as bonded to O within 2.65, 2.35 and 2.5 Å, and to H within 2.45, 2.2 and 2.25, and H to O within 1.3.", "film's_making": "The film is modelled by 8 cubic, periodic and stoichiometric cells of 168 atoms, with no surface and no hydrogen of their own. A learned potential cooled each from a melt, at 10 K/ps from 1,900 to 700 K, at no pressure. r²SCAN relaxed the cells to zero pressure, though a cube keeps a shear stress of about 1 GPa, and aged them: it put a vacancy (neutral, and +2) or a proton at each O, or a hydride beside each metal atom, relaxed, undid that and relaxed again, and kept any form that was over 0.04 eV lower with no O–O or metal–metal bond. A wider search can still find lower ones. A sputtered or ALD film isn't made so, and its structure may differ.", "known_errors": "Such a form is almost never the stable one, and many sites have none. Of about 2,100, 99% lay over the mean of the two neighbouring charges in HSE06, and a neutral H atom by 1.7 to 3.2 eV. In eight small radicals in r²SCAN, each element's largest principal values were on average within 3% of those of PySCF with all electrons. In another, whose spin lies in a p orbital of O, r²SCAN's isotropic part there was 50% too large, and HSE06's 4%. At a Zn with spin in its d shell, the core's term that is left out can exceed the isotropic coupling. In six defects' cells in r²SCAN, four k-points moved the largest isotropic coupling by at most 3%, though in three the gap closed, so a larger cell, which wasn't tried, might not hold the electron so. LAK's and HSE06's values are at r²SCAN's structure, and would differ at their own. No second code has repeated a film.", "lab_check": "Against the largest principal values at ten nuclei, of interstitial Zn in ZnSe, H in CaF₂, muonium in MgO and the radicals ZnH, GaO and InO, HSE06's median miss was 5%, with eight within 30%, which passes our bars of 15% and three quarters. r²SCAN's was 5%, and LAK's 6%. But the only Ga and In among them, in GaO and InO, were 46 and 68% too small in HSE06, 30 and 44% in r²SCAN, and 10 and 12% in LAK. We found no measured coupling of a vacancy, or in a film.", "series": "Hyperfine couplings: oxygen vacancies in amorphous In–Ga–Zn oxide (In:Ga:Zn = 3:1:1)", "cell": {"name": "cell 5, site 107", "atoms_with_no_defect": "In42 Ga14 Zn14 O98", "side_Å": 13.07, "film's_density_g/cm³": 6.27}, "charge": "+1", "metals_about_the_vacant_site_in_the_perfect_film": "In3Zn", "atoms_within_4_Å_of_the_defect_or_described_below,_by_their_numbers_in_this_cell,_xyz_in_Å": "the vacant site: 0.00 0.00 0.00; In 31: -1.00 0.01 1.87; In 24: -1.57 -1.25 -1.04; O 77: 0.49 -1.60 -1.91; Zn 59: 0.12 2.45 -0.84; In 5: 2.06 -1.68 -0.54; O 95: -2.70 -0.61 0.66; Zn 68: 2.24 1.13 1.43; O 93: -1.43 2.05 1.48; O 104: 0.90 0.49 2.75; O 127: 1.32 1.61 -2.10; O 88: 3.00 0.28 -0.14; O 74: -1.47 0.27 -2.64; O 126: 1.19 2.81 0.75; O 96: 2.04 -2.09 1.56; O 137: -1.01 -3.19 -0.35; In 19: 0.54 -0.03 -3.44; O 92: -0.60 -2.14 2.70; O 110: -1.46 3.18 -1.63; Zn 57: -0.34 -3.63 1.44; In 17: 1.33 -2.35 3.60", "about_this_form": ["In r²SCAN this form's highest filled level lies over the conduction edge or within 0.6 eV of it, so in a larger cell the band may take its electrons."], "electrons": "one more than O²⁻, OH⁻, H⁻ and H₂ need", "energy_over_the_mean_of_the_two_neighbouring_charges'_forms_in_HSE06_in_dft,_which_is_positive_if_this_form_is_never_the_stable_one_eV": 0.03, "spin's_spread": {"r²SCAN": 0.17, "LAK": 0.134, "HSE06": 0.115}, "atom_with_the_most_spin_in_its_sphere": {"r²SCAN": "In 31", "LAK": "In 31", "HSE06": "In 31"}, "nuclei,_which_are_any_H_and_the_atoms_with_the_most_spin_or_contact_density": [{"nucleus": "¹¹⁵In of atom 31", "neighbours": "O at 2.12, 2.15, 2.15, 2.17 and 2.34 Å; nearest metal In at 3.13 Å", "from_the_defect_Å": 2.12, "in_the_perfect_film": "O at 2.12, 2.12, 2.18, 2.20, 2.23 and 2.34 Å; nearest metal In at 3.14 Å", "moved_from_there_Å": 0.05, "spin_in_s,_p_and_d": {"r²SCAN": "0.045 0.024 0.006", "LAK": "0.050 0.029 0.006", "HSE06": "0.056 0.027 0.007"}, "isotropic_coupling_MHz": {"r²SCAN": 1390, "LAK": 1432, "HSE06": 1590}, "principal_values_MHz": {"r²SCAN": [1360, 1362, 1449], "LAK": [1394, 1397, 1505], "HSE06": [1555, 1557, 1659]}}, {"nucleus": "¹¹⁵In of atom 24", "neighbours": "O at 2.07, 2.14, 2.14, 2.21 and 2.27 Å; nearest metal Ga at 2.98 Å", "from_the_defect_Å": 2.26, "in_the_perfect_film": "O at 2.11, 2.15, 2.16, 2.19, 2.20 and 2.36 Å; nearest metal Ga at 2.98 Å", "moved_from_there_Å": 0.12, "spin_in_s,_p_and_d": {"r²SCAN": "0.033 0.016 0.003", "LAK": "0.035 0.018 0.003", "HSE06": "0.041 0.017 0.004"}, "isotropic_coupling_MHz": {"r²SCAN": 1009, "LAK": 996, "HSE06": 1149}, "principal_values_MHz": {"r²SCAN": [988, 990, 1049], "LAK": [971, 973, 1045], "HSE06": [1125, 1127, 1196]}}, {"nucleus": "¹⁷O of atom 95", "neighbours_(and_how_many_O_each_metal_has)": "Zn at 1.95 Å (4 O), In at 2.14 Å (5 O), In at 2.17 Å (5 O), In at 2.33 Å (6 O)", "from_the_defect_Å": 2.84, "in_the_perfect_film": "Zn at 1.89 Å (3 O), In at 2.20 Å (6 O), In at 2.23 Å (6 O), In at 2.25 Å (6 O)", "moved_from_there_Å": 0.07, "spin_in_s,_p_and_d": {"r²SCAN": "0.011 0.038 0.000", "LAK": "0.012 0.045 0.000", "HSE06": "0.014 0.041 0.000"}, "isotropic_coupling_MHz": {"r²SCAN": -107, "LAK": -113, "HSE06": -126}, "principal_values_MHz": {"r²SCAN": [-98, -99, -122], "LAK": [-105, -105, -129], "HSE06": [-117, -118, -144]}}, {"nucleus": "¹⁷O of atom 77", "neighbours_(and_how_many_O_each_metal_has)": "In at 2.09 Å (5 O), In at 2.19 Å (6 O), In at 2.27 Å (5 O), In at 2.27 Å (5 O)", "from_the_defect_Å": 2.54, "in_the_perfect_film": "In at 2.12 Å (5 O), In at 2.15 Å (5 O), In at 2.18 Å (6 O), In at 2.36 Å (6 O)", "moved_from_there_Å": 0.22, "spin_in_s,_p_and_d": {"r²SCAN": "0.006 0.018 0.000", "LAK": "0.006 0.024 0.000", "HSE06": "0.007 0.018 0.000"}, "isotropic_coupling_MHz": {"r²SCAN": -54.2, "LAK": -54.6, "HSE06": -62.0}, "principal_values_MHz": {"r²SCAN": [-49.8, -50.5, -62.2], "LAK": [-50.0, -50.3, -63.6], "HSE06": [-57.0, -58.0, -71.0]}}, {"nucleus": "¹¹⁵In of atom 5", "neighbours": "O at 2.06, 2.09, 2.14, 2.21 and 2.35 Å; nearest metal Ga at 2.92 Å", "from_the_defect_Å": 2.71, "in_the_perfect_film": "O at 2.12, 2.13, 2.16, 2.17 and 2.22 Å; nearest metal Ga at 2.98 Å", "moved_from_there_Å": 0.57, "spin_in_s,_p_and_d": {"r²SCAN": "0.008 0.001 0.001", "LAK": "0.007 0.000 0.001", "HSE06": "0.009 0.002 0.001"}, "isotropic_coupling_MHz": {"r²SCAN": 237, "LAK": 192, "HSE06": 247}, "principal_values_MHz": {"r²SCAN": [235, 236, 242], "LAK": [190, 191, 197], "HSE06": [244, 245, 253]}}, {"nucleus": "¹¹⁵In of atom 17", "neighbours": "O at 2.14, 2.14, 2.15, 2.18 and 2.22 Å; nearest metal Zn at 3.02 Å", "from_the_defect_Å": 4.5, "in_the_perfect_film": "O at 2.14, 2.15, 2.17, 2.18 and 2.20 Å; nearest metal Zn at 3.00 Å", "moved_from_there_Å": 0.06, "spin_in_s,_p_and_d": {"r²SCAN": "0.005 0.000 0.000", "LAK": "0.005 0.000 0.000", "HSE06": "0.006 0.000 0.000"}, "isotropic_coupling_MHz": {"r²SCAN": 167, "LAK": 130, "HSE06": 157}, "principal_values_MHz": {"r²SCAN": [166, 167, 167], "LAK": [129, 130, 130], "HSE06": [156, 157, 157]}}], "ESR_pattern's_standard_deviation_mT": {"whole": {"r²SCAN": 184.4, "LAK": 184.1, "HSE06": 207.3}, "without_the_nucleus_that_adds_most": {"r²SCAN": 116.8, "LAK": 110.8, "HSE06": 127.8}}, "run_times": ["r²SCAN single point with spin, and hyperfine couplings, in VASP (167 atoms): 1,772 s on 16 vCPUs (Intel Xeon).", "LAK single point with spin, and hyperfine couplings, in VASP (167 atoms): 1,955 s on 16 vCPUs (Intel Xeon).", "HSE06 single point with spin, and hyperfine couplings, in VASP (167 atoms): 4,547 s on 32 vCPUs (AMD EPYC)."]}